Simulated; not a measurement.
{"formula": "BaLa2(Te3O8)(TeO3)2", "space_group": "C2/c", "property": "lattice thermal conductivity", "of": {"temperature_K": 300}, "method": {"name": "the phonons' Boltzmann equation with three-phonon, four-phonon and isotope scattering, and wave-like tunnelling between branches, on forces from r²SCAN", "program": "The DFT code, phono3py 4.13 and FourPhonon 1.3, with our own scripts for the force constants", "known_error": "In our test of r²SCAN near 300 K on 7 crystals with such strongly damped phonons, it was typically a factor of 1.4 from the measured value, and mostly too low."}, "notes": ["The crystal is taken as perfectly ordered, and any mixing of its elements on one kind of site, as in a solid solution, would usually lower the conductivity, and greatly if their masses differ widely.", "The conductivity is a mean over directions, for the perfect lattice as it is at 0 K, whether or not that survives to this temperature.", "The force constants were fitted to the forces in 70 randomly displaced supercells, with Born charges found by perturbation theory with r²SCAN.", "The strongest bonds set the cubic forces' share, which says little of a loosely held atom.", "The carriers' medians are weighted by the heat that each mode carries, and that of the free path needn't be the product of the other two. These medians follow whichever modes still carry the heat, so more scattering can raise them.", "Branches are counted from the lowest at each wavevector.", "The phonons' mesh has 90 wavevectors, and a listed mode's share of the heat is that of all its equivalent wavevectors together. The modes nearest Γ also stand for the longer waves that the mesh misses, so their shares, and those of the lowest frequencies, depend on the mesh. The four-phonon rates are sampled at random, so the lifetime and share of a mode that is scattered mostly that way can be far off.", "Tunnelling between branches is in the conductivity, and is left out of the shares of the heat and of the medians.", "An element's sites are numbered in the order in which the structure lists them.", "Wavevectors q are in the reciprocal axes of the conventional cell.", "The values leave out spin–orbit coupling.", "The remaining notes are on the crystal's structure and ground state.", "The gap in r²SCAN is typically 20 to 30% too narrow, by our tests."], "caution": "Some of these results are doubtful; see the notes after them.", "values": {"conductivity_W_per_m_K": 0.98, "conductivity_by_axis_W_per_m_K": {"a": 0.86, "b": 0.91, "c": 1.2}, "isotopically_pure_conductivity_W_per_m_K": 0.98, "conductivity_in_100_nm_grains_W_per_m_K": 0.89, "conductivity_by_axis_within_one_100_nm_grain_W_per_m_K": {"a": 0.77, "b": 0.84, "c": 1.1}, "frequency_below_which_heat_is_carried_in_100_nm_grains_cm-1": {"50%": 36, "90%": 245}, "percent_of_heat_by_the_lowest_three_branches_in_100_nm_grains": 54, "lattice_thermal_diffusivity_mm2_per_s": 0.49, "isochoric_heat_capacity_MJ_per_m3_K": 2.0, "heat_carriers": {"median_free_path_nm": 10, "median_speed_km_per_s": 1.9, "median_lifetime_ps": 5.5, "percent_of_heat_capacity_that_carries_half_the_heat": 0.5}, "frequency_below_which_heat_is_carried_cm-1": {"50%": 32, "90%": 197}, "percent_of_heat_by_frequency_cm-1": {"0 to 50": 67, "50 to 100": 15, "100 to 150": 6, "150 to 200": 2, "200 to 250": 1, "250 to 300": 2, "300 to 350": 1, "350 to 400": 1, "over 400": 5}, "percent_of_heat_by_branch": {"1": 25, "2": 25, "3": 10, "4": 3, "5": 1, "6": 2, "7 to 132": 34}, "modes_that_carry_the_most_heat": [{"branch": 3, "at": "q = (1/3, 0, 0)", "equivalent_wavevectors": 2, "frequency_cm-1": 21, "speed_km_per_s": 3.5, "lifetime_ps": 18, "percent_of_heat": 5.6}, {"branch": 2, "at": "q = (1/3, 0, −1/3)", "equivalent_wavevectors": 2, "frequency_cm-1": 24, "speed_km_per_s": 2.6, "lifetime_ps": 17, "percent_of_heat": 4.7}, {"branch": 2, "at": "q = (1/3, 0, 0)", "equivalent_wavevectors": 2, "frequency_cm-1": 13, "speed_km_per_s": 2.3, "lifetime_ps": 31, "percent_of_heat": 4.0}, {"branch": 1, "at": "q = (1/3, 0, 0)", "equivalent_wavevectors": 2, "frequency_cm-1": 13, "speed_km_per_s": 2.7, "lifetime_ps": 21, "percent_of_heat": 3.9}, {"branch": 1, "at": "q = (1/3, 1/5, 0)", "equivalent_wavevectors": 4, "frequency_cm-1": 23, "speed_km_per_s": 2.1, "lifetime_ps": 9.4, "percent_of_heat": 3.8}, {"branch": 2, "at": "q = (0, 1/5, 0)", "equivalent_wavevectors": 2, "frequency_cm-1": 28, "speed_km_per_s": 2.4, "lifetime_ps": 11, "percent_of_heat": 3.6}, {"branch": 2, "at": "q = (1/3, 1/5, 0)", "equivalent_wavevectors": 4, "frequency_cm-1": 28, "speed_km_per_s": 2.1, "lifetime_ps": 8.8, "percent_of_heat": 3.4}, {"branch": 1, "at": "q = (0, 1/5, 1/3)", "equivalent_wavevectors": 4, "frequency_cm-1": 26, "speed_km_per_s": 2.1, "lifetime_ps": 9.0, "percent_of_heat": 3.2}], "heat_capacity_weighted_anharmonic_linewidth_percent_of_frequency": 4.9, "cubic_forces_at_classical_thermal_displacements_percent_of_harmonic": 16, "four_phonon_percent_of_heat_carrying_phonons_scattering": 19, "tunnelling_percent_of_conductivity": 44}, "structure": {"cell": {"a": 19.132, "b": 6.056, "c": 13.326, "beta": 107.97}, "sites": [["Ba", "4c", 0.25, 0.25, 0], ["La", "8f", 0.1746, 0.2251, 0.6692], ["Te", "4e", 0, 0.7063, 0.25], ["Te", "8f", 0.0541, 0.2521, 0.03], ["Te", "8f", 0.1423, 0.2455, 0.3397], ["O", "8f", 0.0599, 0.0987, 0.7071], ["O", "8f", 0.0647, 0.4639, 0.587], ["O", "8f", 0.0819, 0.2891, 0.9052], ["O", "8f", 0.1489, 0.1621, 0.1087], ["O", "8f", 0.1683, 0.2405, 0.4857], ["O", "8f", 0.2015, 0.4836, 0.3202], ["O", "8f", 0.2118, 0.0307, 0.3291]], "relaxed_in": "r²SCAN", "starting_structure": "a calculated one from the Materials Project"}, "ground_state": {"method": "r²SCAN", "program": "dft", "energy_above_hull_meV_per_atom": 0, "magnetic_order": "none"}, "notes_on_the_results": {"notes": ["The conductivity would be 17% higher without four-phonon scattering, and unchanged in the relaxation-time approximation.", "Our own correction for the longest sound waves, which phono3py's mesh samples poorly, gives 9% of the conductivity.", "The grains' walls are taken to scatter every phonon. The conductivity in grains includes 0.44 W/(m K) of tunnelling, which was calculated again with the walls' scattering added to the modes' widths. The values by axis within one grain include tunnelling.", "Tunnelling isn't calculated again for the mean values without four-phonon scattering and with one isotope of each element, but is held at 0.43 W/(m K).", "By the fitted force constants, the lowest optical mode at Γ is 37 cm⁻¹, moving the atoms mostly along b, with 66% of its kinetic energy on Ba and 25% on O (14% on O5); and the lowest mode of the waves that double the cell, at q = (0, 0, 1/2), is 26 cm⁻¹, moving the atoms mostly along a, with 48% of its kinetic energy on Te (22% on Te2 and 18% on Te3), 20% on La, 17% on O and 14% on Ba. Under 40 cm⁻¹ the fit can be off by tens of cm⁻¹, and can hide a weak instability. A mode can be low because its atoms are heavy, so these shares needn't show which atom is held most loosely.", "At 300 K its phonons are strongly damped. Heat then also shifts their frequencies, which is left out, and can change the value by a third or more.", "A separate calculation of its harmonic spectrum, by frozen waves, found no imaginary mode at its own wavevectors."]}, "run_times": {"this_property": ["Drawing of randomly displaced supercells: 6 s on 4 vCPUs (Intel Xeon).", "r²SCAN single point, 17 runs: from 10 s (176 atoms, 1 k-point) to 46 s (220 atoms, 2 k-points) on 16 vCPUs, summing to 7.3 min.", "r²SCAN single point, 12 runs: from 3 s (220 atoms, 1 k-point) to 4 s (220 atoms, 2 k-points) on one H100 GPU, summing to 41 s.", "r²SCAN single point, 45 runs: from 34 s (132 atoms, 1 k-point) to 11 min (220 atoms, 2 k-points) on 4 vCPUs, summing to 1.8 h.", "r²SCAN DFPT permittivity and Born charges with their ground state (44 atoms, 16 k-points, further k-points of its own for the field's response): 45 s on 16 vCPUs (Intel Xeon 6975P-C).", "phono3py and FourPhonon, phonon Boltzmann transport with three-phonon scattering and randomly sampled four-phonon processes, after a fit of force constants to given forces (44 atoms, 90 three-phonon q-points): 21 min on 16 vCPUs (Intel Xeon).", "Together these used 15 vCPU-hours and 41 s of an H100."]}}